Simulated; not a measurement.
{"formula": "CoFeP2O7", "space_group": "P1", "property": "magnetic ground state among collinear orders", "method": {"name": "r²SCAN+U (U = 2.3 eV on Co and 2.5 eV on Fe)", "program": "dft", "known_error": "On oxides and halides with a U in our tests, it told rightly whether a magnet has a net moment or is an antiferromagnet in 158 of 184, missed measured ordered moments by 0.3 μB on average, and gave an order to 10 of 11 that really have none. Its competing phases and elements may have used one too. Put on one zero, their energies agreed within 0.13 meV per atom in nine of ten, but about one magnetic run in fifty ended in another state."}, "notes": ["The moments are spins alone, and a site's is that within a sphere whose radius is about 0.4 of its atom's shortest bond.", "A label such as O1 counts that element's sites, in the structure's order.", "In our tests on oxides, the gap in r²SCAN with a U missed measured ones by 0.5 eV on average, and was about as often too wide as too narrow."], "caution": "Some of these results are doubtful; see the notes after them.", "values": {"magnetic_order": "antiferromagnetic", "kind_of_order_is_decided_in_this_method": true, "net_moment_μB_per_formula_unit": 0.0, "site_moments_μB": {"Co": [2.61, -2.61], "Fe": [3.45, -3.45], "O1": [0.04, -0.04], "O3": [0.04, -0.04], "O5": [0.05, -0.05], "O7": [0.04, -0.04]}, "list_of_orders": [{"order": "the ground state's order (spins opposed in none of the Co–Fe pairs at 3.19 Å, none at 3.39 Å, all at 3.51 Å and none of the Co–Co pairs at 4.50 Å)", "energy_meV_per_magnetic_atom": -2.7}, {"order": "spins opposed in none of the Co–Fe pairs at 3.19 Å, none at 3.39 Å, all at 3.51 Å and all of the Co–Co pairs at 4.50 Å", "energy_meV_per_magnetic_atom": -2.1}, {"order": "spins opposed in none of the Co–Fe pairs at 3.19 Å, none at 3.39 Å, none at 3.51 Å and all of the Co–Co pairs at 4.50 Å", "energy_meV_per_magnetic_atom": -1.9}, {"order": "spins opposed in all of the Co–Fe pairs at 3.19 Å, all at 3.39 Å, all at 3.51 Å and all of the Co–Co pairs at 4.50 Å", "energy_meV_per_magnetic_atom": -1.4}, {"order": "parallel spins", "energy_meV_per_magnetic_atom": 0}, {"order": "Co opposed to Fe (spins opposed in all of the Co–Fe pairs at 3.19 Å, all at 3.39 Å, all at 3.51 Å and none of the Co–Co pairs at 4.50 Å)", "energy_meV_per_magnetic_atom": 0.2}]}, "structure": {"cell": {"a": 4.496, "b": 5.243, "c": 5.432, "alpha": 103.83, "beta": 97.75, "gamma": 98.6}, "sites": [["Co", "1a", 0, 0, 0], ["Fe", "1a", 0.0317, 0.369, 0.6108], ["P", "1a", 0.4172, 0.8991, 0.5319], ["P", "1a", 0.6012, 0.4642, 0.1043], ["O", "1a", 0.2368, 0.0551, 0.3836], ["O", "1a", 0.224, 0.7646, 0.6942], ["O", "1a", 0.2988, 0.3052, 0.9403], ["O", "1a", 0.5021, 0.6556, 0.3393], ["O", "1a", 0.7235, 0.065, 0.6831], ["O", "1a", 0.7804, 0.6278, 0.9597], ["O", "1a", 0.7908, 0.2941, 0.2272]], "relaxed_in": "r²SCAN+U (U = 2.3 eV on Co and 2.5 eV on Fe)", "starting_structure": "a calculated one from the Open Quantum Materials Database"}, "ground_state": {"method": "r²SCAN+U", "program": "dft", "energy_above_hull_meV_per_atom": 5}, "notes_on_the_results": {"notes": ["By their coarse meshes of k-points, the list's energies can be several meV off.", "Spins are parallel out to 3.39 Å, and opposed in all of the Co–Fe pairs at 3.51 Å and in none of the Co–Co pairs at 4.50 Å. The spins form (010) layers 1.9 to 3.2 Å apart, two up and two down.", "This is the lowest state found from 17 collinear starts. The list's distances and energies, per Co or Fe atom, are from rougher runs with fewer k-points, on the structure relaxed from parallel spins. With the full k-points, and relaxed only where that promised a gain, this state lies 2.7 meV per Co or Fe atom below parallel spins. Relaxing this order promised next to no gain, so its structure is the one to which the parallel start relaxed. The list leaves out further states, from −1.6 up.", "The electrons with a U may settle in several states, and this is the lowest that a search found in this cell."]}}